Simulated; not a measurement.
{"formula": "KPtPaSe3", "space_group": "Cmcm", "property": "relaxed structure and formation energy", "method": {"name": "r²SCAN+rVV10", "program": "dft", "known_error": "On compounds of Pa to Cm in our tests, with or without rVV10, it missed over 50 measured formation enthalpies by 0.07 to 0.08 eV per atom and 147 volumes by 2.2% on average. Its competing phases and elements may have used any of our builds. Put on one zero, their energies agreed within 0.13 meV per atom in nine of ten, but about one magnetic run in fifty ended in another state."}, "notes": ["A learned potential took the relaxation's first steps, and DFT finished it. No distortion of lower symmetry was looked for, except any that an order of spins or orbitals brings, so the crystal may be unstable against one.", "The values with spin–orbit coupling rest on a further run, with no atom moved. All the others leave it out. With Pa to Cm we haven't tested the coupling's effect on the formation energy against measurement, and it can differ much between functionals and between programs.", "The hull is built from a list of measured and predicted phases of these elements, in the same method. Most of those were relaxed by a learned potential and then loosely by DFT, which in a few left the potential's cell as it was.", "In our tests the cohesive energies of 22 transition metals missed by 0.4 eV per atom on average, and a compound carries its elements' errors in proportion.", "In our tests the cohesive energies of Th to Cm missed by up to 1 eV per atom.", "A label such as Se1 counts that element's sites, in the structure's order.", "The formation energy is relative to bcc K, fcc Pt, tetragonal Pa and trigonal Se.", "Our list of phases has no other structure of this formula, so none was compared.", "Few compounds of Pa have been made, so a missing competing phase is likelier than usual.", "Protactinium has no stable isotope, so this crystal is radioactive.", "Its two gaps alone don't show whether spin–orbit coupling has inverted the bands.", "With spin–orbit coupling a gap in r²SCAN+rVV10 is usually too narrow, unless the bands are inverted, so it needn't be nearer the real one than the gap without."], "caution": "Some of these results are doubtful; see the notes after them.", "values": {"formation_energy_eV_per_atom": -1.341, "energy_above_hull_meV_per_atom": 11, "cohesive_energy_eV_per_atom": 5.01, "band_gap_eV": 0.49, "gap_is_direct": false, "least_direct_gap_eV": 0.63, "density_g_per_cm3": 7.66, "volume_Å3_per_atom": 25.35, "magnetic_order": "none", "formation_energy_with_spin_orbit_eV_per_atom": -1.337, "band_gap_with_spin_orbit_eV": 0.35, "least_direct_gap_with_spin_orbit_eV": 0.48, "dimensions_of_bonding": 3, "is_polar": false, "nearest_neighbours_Å": {"Pt–Se": 2.53, "Pa–Se": 2.81, "K–Se": 3.27}, "neighbours": {"K": "8 Se (2 at 3.27, 4 at 3.32 and 2 at 3.59 Å)", "Pt": "4 Se (2 at 2.53 and 2 at 2.54 Å) and 4 Pa at 3.30 Å [PtSe₄ tetrahedron]", "Pa": "6 Se (2 at 2.81 and 4 at 2.85 Å) and 4 Pt at 3.30 Å [PaSe₆ octahedron, angles 85 to 95°]", "Se1": "2 Pt at 2.54 Å (105° apart), 2 Pa at 2.81 Å and 2 K at 3.27 Å", "Se2": "1 Pt at 2.53 Å, 2 Pa at 2.85 Å and 3 K (2 at 3.32 and 1 at 3.59 Å)"}, "shortest_distances_of_other_pairs_Å": {"K–Pt": 3.79}, "lowest_mixture_of_other_formulas": [{"formula": "KPa2Se5", "space_group": "I4/mcm", "share_of_atoms": 0.456, "formation_energy_eV_per_atom": -1.639, "structure_is_from": "Alexandria"}, {"formula": "K3PaSe4", "space_group": "P2/c", "share_of_atoms": 0.292, "formation_energy_eV_per_atom": -1.612, "structure_is_by_analogy": true}, {"formula": "Pt5Se4", "space_group": "P2_1/c", "share_of_atoms": 0.155, "formation_energy_eV_per_atom": -0.362, "structure_is_from": "the Materials Project"}, {"formula": "PaPt5", "space_group": "F-43m", "share_of_atoms": 0.097, "formation_energy_eV_per_atom": -0.798, "structure_is_from": "the Materials Project"}], "energy_above_that_mixture_meV_per_atom": 11}, "structure": {"cell": {"a": 4.045, "b": 14.624, "c": 10.287}, "sites": [["K", "4c", 0, 0.2474, 0.25], ["Pt", "4c", 0, 0.5284, 0.25], ["Pa", "4a", 0, 0, 0], ["Se", "4c", 0, 0.9229, 0.25], ["Se", "8f", 0, 0.368, 0.5535]], "relaxed_in": "r²SCAN+rVV10", "before_relaxation": {"source": "a calculated one from the Alexandria database", "space_group": "Cmcm", "cell": {"a": 4.088, "b": 15.124, "c": 10.383}, "sites": [["K", "4c", 0, 0.2456, 0.25], ["Pt", "4c", 0, 0.5271, 0.25], ["Pa", "4a", 0, 0, 0], ["Se", "4c", 0, 0.925, 0.25], ["Se", "8f", 0, 0.3725, 0.5532]]}}, "notes_on_the_results": {"notes": ["With a gap as narrow as this crystal's, r²SCAN+rVV10 can put the wrong valley lowest, as it does in Ge.", "Through its 4 Se, Pt shares edges with 4 Pa, and corners with 2 Pt (Pt–Se–Pt 105°). Through its 6 Se, Pa shares edges with 4 Pt and 2 Pa, and corners with 2 Pa (Pa–Se–Pa 133°). That count leaves out K.", "No moments survive from a start with parallel spins.", "The band gap is indirect, from the zone-boundary point k = (0, 1, 0) to the zone-boundary point k = (0.5, 0.5, 0). The least direct gap lies at the zone-boundary point k = (0, 1, 0). Here k is in the reciprocal axes of the conventional cell.", "In r²SCAN+rVV10, a gap as narrow as this crystal's is often half the real one, or less."]}, "run_times": {"relaxation_and_ground_state": ["The learned potential PET-MAD, first guess at the structure, which DFT may not use (12 atoms): 10 s on 4 vCPUs (AMD EPYC).", "r²SCAN+rVV10 single point, 3 runs (12 atoms): from 7 s (40 k-points) to 15 s (144 k-points) on 4 vCPUs (AMD EPYC), summing to 37 s.", "r²SCAN+rVV10 single point (12 atoms, 192 k-points): 9 s on 16 vCPUs (AMD EPYC).", "r²SCAN+rVV10 relaxation (12 atoms, 81 k-points, 7 steps): 19 s on 16 vCPUs (Intel Xeon).", "r²SCAN+rVV10 single point with band energies (12 atoms, 96 k-points, bands at 99 k-points): 18 s on 16 vCPUs (Intel Xeon).", "r²SCAN+rVV10 single point with band energies (12 atoms, 96 k-points, bands at 18 k-points): 14 s on 4 vCPUs (AMD EPYC).", "r²SCAN+rVV10+SOC single point with band energies, 2 runs (12 atoms, 40 k-points): 17 s (bands at 12 k-points) and 17 s (with a search for the band edges over many further k-points) on 16 vCPUs (Intel Xeon).", "Together these used 25 vCPU-minutes."]}}